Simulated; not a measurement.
{"formula": "CoS2", "space_group": "Pa-3", "property": "magnetocrystalline anisotropy and orbital moments", "method": {"name": "r²SCAN with spin–orbit coupling, by second variation with a local stand-in for r²SCAN's exchange–correlation kernel in the spins' response", "program": "dft", "known_error": "We haven't tested its orbital moments against measurements."}, "notes": ["Orbital moments are means over a site's atoms, within atomic spheres, in second variation, and positive where parallel to the atom's spin.", "The finest k-mesh has 250 points, with 100 empty bands and a smearing of 0.1 eV.", "The remaining notes are on the crystal's structure and ground state.", "Without a U, r²SCAN can turn an insulating sulfide or selenide with moments into a metal, as r²SCAN did GaV₄S₈ in our tests, though most such metals had no gap in HSE06 either.", "r²SCAN can give a metal moments that are too large, or that the real one lacks, and can choose the wrong order."], "caution": "The crystal's structure or ground state is in some doubt; see the notes after the results.", "structure": {"cell": {"a": 5.527}, "sites": [["Co", "4a", 0, 0, 0], ["S", "8c", 0.3904, 0.3904, 0.3904]], "relaxed_in": "r²SCAN", "starting_structure": "a measured one from the Crystallography Open Database"}, "values": {"anisotropy_constant_MJ_per_m3": null, "spin_magnetisation_T": 0.28, "orbital_moments_μB": {"spins along a": {"Co": 0.027}}}, "measured": ["Measured: saturation moment per atom 0.28 μB (ground state).", "Measured: saturation moment per atom 0.283 μB (pyrite)."], "ground_state": {"method": "r²SCAN", "program": "dft", "energy_above_hull_meV_per_atom": 0, "magnetic_order": "ferromagnetic"}, "notes_on_the_results": {"notes": ["Spin–orbit coupling is added to the collinear state by second variation. In r²SCAN the spin moments within atomic spheres are Co 1.05 μB.", "The crystal and its order are cubic, so to second order in the coupling no direction is favoured. The fourth-order constant that is left isn't calculated. In a metal it is usually some hundredths of a MJ/m³, but can be much more where an atom has a large orbital moment.", "The remaining notes are on the crystal's structure and ground state.", "The Co ions lie on a symmetry axis and, by a rough count from the net moment, may have their d level partly filled, and no run started from a Jahn–Teller distortion that alternates from ion to ion. So r²SCAN could have missed a gap that needs such a distortion, or an order of the orbitals or charges."]}, "run_times": {"this_property": ["r²SCAN single point with force-theorem magnetic anisotropy (12 atoms, 250 k-points, spin-polarised): 22 s on 4 vCPUs (AMD EPYC)."]}}